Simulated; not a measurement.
{"formula": "ZnCoO(PO4)", "space_group": "P-1", "property": "effective masses", "method": {"name": "r²SCAN+U without spin–orbit coupling or phonons, as the bare bands' conductivity masses, averaged over each edge's carriers at 300 K", "program": "The DFT code and BoltzTraP2 26.3.1"}, "notes": ["A carrier's mass is the harmonic mean over directions.", "The distance to the next band is the least at one k-point, among the states within 0.1 eV of the edge.", "The moments are held in their order, which a real crystal may have lost at 300 K. Another order, even of nearly the same energy, can halve or double a heavy mass.", "Values are capped at 50 mₑ. A heavier mass is only rough, and the interpolation's noise can make it far too light.", "These masses can depend strongly on the U, and with the same U two codes differed by a quarter in one of our tests. Real carriers in such a crystal may hop as small polarons, which are left out.", "The remaining notes are on the crystal's structure and ground state.", "In our tests on oxides, the gap in r²SCAN with a U missed measured ones by 0.5 eV on average, and was about as often too wide as too narrow.", "r²SCAN+U can choose the wrong magnetic order, or give one to a crystal that really has none."], "caution": "Some of these results are doubtful; see the notes after them.", "values": {"electron_mass_mₑ": 3.3, "electron_masses_by_direction_mₑ": {"along [11−1]": 1.3, "at 3° from [111]": 6.5, "along [1−10]": "over 50"}, "electron_density_of_states_mass_mₑ": 5.5, "effective_density_of_conduction_states_at_300_K_per_cm3": 3.2e+20, "distance_to_the_next_conduction_band_of_its_spin_eV": 0.03, "hole_mass_mₑ": 4.2, "hole_masses_by_direction_mₑ": {"at 12° from c": 2.7, "at 28° from the normal to the bc plane": 5.0, "at 15° from [1−10]": 7.3}, "hole_density_of_states_mass_mₑ": 6.5, "effective_density_of_valence_states_at_300_K_per_cm3": 4.2e+20, "distance_to_the_next_valence_band_of_its_spin_eV": 0.05}, "structure": {"cell": {"a": 5.28, "b": 5.418, "c": 6.813, "alpha": 106.87, "beta": 106.44, "gamma": 98.28}, "sites": [["Zn", "2i", 0.2584, 0.634, 0.2439], ["Co", "1a", 0, 0, 0], ["Co", "1b", 0, 0, 0.5], ["P", "2i", 0.3263, 0.6091, 0.7414], ["O", "2i", 0.0948, 0.9313, 0.2538], ["O", "2i", 0.1402, 0.6565, 0.8814], ["O", "2i", 0.2479, 0.7267, 0.5614], ["O", "2i", 0.312, 0.3057, 0.6467], ["O", "2i", 0.3697, 0.2874, 0.1165]], "relaxed_in": "r²SCAN+U (U = 2.3 eV on Co)", "starting_structure": "a calculated one from the Alexandria database"}, "ground_state": {"method": "r²SCAN+U", "program": "dft", "energy_above_hull_meV_per_atom": 66, "magnetic_order": "antiferromagnetic", "kind_of_order_is_decided_in_this_method": false}, "notes_on_the_results": {"notes": ["Electrons: 1.33 mₑ along [11−1], 6.54 at 3° from [111] and 170 along [1−10], with a harmonic mean of 3.29. Their density-of-states mass, with all bands and valleys, is 5.47 mₑ. At the edge's own wavevector, the next band of its spin lies 0.23 eV higher. Among the states within 0.1 eV of the edge, that vertical distance falls to about 0.03 eV.", "HSE06 puts a band edge in another valley, so the masses may differ from these.", "The gap of these bands, 1.35 eV, is well under HSE06's, 2.65, but HSE06 can overstate the gaps of such compounds, so either may be the nearer.", "The magnetic cell is twice as large as the crystal's primitive cell. That folds the bands, so the next band can be the same one, brought from another wavevector."], "on_the_method": {"known_error": "We have no test on magnets or on bands as narrow as its electrons' and holes', whose masses depend strongly on the functional and the U, and whose real carriers often hop as small polarons."}}, "run_times": {"this_property": ["r²SCAN+U single point with band energies, 6 runs (32 atoms, 144 k-points, spin-polarised): from 35 s (bands at 1 k-point) to 1.9 min (bands at 320 k-points) on 16 vCPUs (AMD EPYC), summing to 8.4 min.", "BoltzTraP2, band interpolation and Boltzmann transport (32 atoms, 14 bands, 590 irreducible k-points): 14 s on 4 vCPUs (AMD EPYC).", "Together these used 2.3 vCPU-hours."]}}